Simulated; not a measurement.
{"formula": "Sr2SnSb4", "space_group": "P-4m2", "property": "orbital make-up of the electronic states", "method": {"name": "r²SCAN+rVV10, with Löwdin's projections of the states", "program": "our DFT code", "known_error": "In our tests on 61 crystals, our DFT code and VASP agreed within 0.05 eV on a centre and 1 point on a share nine times in ten, but another choice of orbitals often changes a share by 10 to 60% of itself, and typically moves a centre by 0.1 eV, or by 0.3 for an early metal's d and 0.7 for a metal's p."}, "notes": ["Our DFT code projects the states on free atoms' orbitals, made orthogonal by Löwdin's method, and our own script averages over energy, so counts and shares are approximate.", "A shell's centre is the mean energy of the middle 80% of its filled states, over all its element's atoms, and its marks are the means around their 10% and 90% points. Its count includes its share of the bonds, so a formally empty shell has one too.", "Energies are from the Fermi level, and states are counted down to −17 eV. A shell may have gaps between its marks, so its centre is a mean and needn't be a level. Weight in a distant band can pull a mark far out, and the centre too.", "Densities of states are of both spins, and are converged to about 5%, except beside narrow peaks and in dips. Those at the Fermi level are averaged over about 0.1 eV, so beside a steep edge they take in its tail.", "The rest of the states lies in shells that aren't named, such as most elements' outer s, or in no orbital, as between the atoms. Most metals' empty p shells aren't projected on, so their neighbours' counts and shares take in part of that weight.", "The empty d shell of Sr is projected on for the shares, and not for the counts.", "The d shell of Sr is wide enough to take in part of the neighbours' states, so its weight at the Fermi level can be too high.", "These states are calculated without spin–orbit coupling, which would split Sb 5p and Sn 5p."], "structure": {"cell": {"a": 4.417, "c": 11.617}, "sites": [["Sr", "2g", 0, 0.5, 0.2744], ["Sn", "1a", 0, 0, 0], ["Sb", "1c", 0.5, 0.5, 0.5], ["Sb", "1d", 0, 0, 0.5], ["Sb", "2g", 0, 0.5, 0.8443]], "relaxed_in": "r²SCAN+rVV10", "starting_structure": "a calculated one from the Alexandria database"}, "values": {"filled_shells": {"Sn 5s": {"electrons_per_atom": 1.4, "centre_eV": -8.37, "lower_mark_eV": -11.0, "upper_mark_eV": -5.6}, "Sn 5p": {"electrons_per_atom": 2.5, "centre_eV": null, "lower_mark_eV": null, "upper_mark_eV": -2.0}, "Sb 5s": {"electrons_per_atom": 1.7, "centre_eV": -9.09, "lower_mark_eV": -10.8, "upper_mark_eV": -5.0}, "Sb 5p": {"electrons_per_atom": 3.9, "centre_eV": -2.3, "lower_mark_eV": -5.4, "upper_mark_eV": -0.7}}, "states_at_the_fermi_level_per_eV_per_atom": 0.22, "mean_states_per_eV_per_atom_in_ranges_from_the_fermi_level": {"−1.5 to 0 eV": 0.53, "−0.3 to 0 eV": 0.24, "0 to 0.3 eV": 0.24, "0 to 1.5 eV": 0.36}, "shares_at_the_fermi_level_percent": {"Sb 5p": 58, "Sr 4d": 32, "Sb 5s": 4, "Sn 5s": 2, "Sn 5p": 1, "the rest": 2}, "states_at_the_fermi_level_per_eV_per_atom_of_its_element": {"Sr 4d": 0.25, "Sn 5s": 0.032, "Sn 5p": 0.018, "Sb 5s": 0.016, "Sb 5p": 0.23}}, "ground_state": {"method": "r²SCAN+rVV10", "program": "our DFT code", "energy_above_hull_meV_per_atom": 63, "magnetic_order": "none"}, "notes_on_the_results": {"notes": ["Part of Sn 5p lies far down, among the s bands, which pull its lower mark down to −9.6 eV, and can pull its centre too, which comes out at −4.14 eV, so neither is given as a value.", "Within 1.5 eV of the Fermi level the density of states, per eV and atom and averaged over about 0.1 eV, is highest (0.91) at the lower end of that range. Within 1.5 eV of the Fermi level it is lowest (0.14) at +0.05 eV."]}, "run_times": {"this_property": ["Our DFT code, r²SCAN+rVV10 single point with density of states, 2 runs (7 atoms, 192 k-points, 1,350-point k-mesh for the density of states): 27 to 42 s each on 16 vCPUs.", "Of these, the runs added for the analysis of the shells (methods run: r²SCAN+rVV10) used 11 vCPU-minutes.", "Of these, the runs added for the analysis of the Fermi level (methods run: r²SCAN+rVV10) used 7.2 vCPU-minutes.", "A calculation may also rest on runs that weren't added for it."]}}